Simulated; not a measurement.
{"formula": "WO3", "space_group": "P2_1/c", "property": "a dopant's or impurity's charge states, levels and formation energy", "of": {"defect": "interstitial Ta"}, "series": ["Guests between the atoms in WO3 (P2_1/c)", "Ta between the atoms in different crystals"], "results": {"r²SCAN": {"method": {"name": "r²SCAN supercell at one k-point, searched from several starting structures in PBEsol, corrected for its size, and set against HSE06's band edges, with the energies of the states that are stable or nearly so from a larger supercell of 160 atoms", "program": "VASP 6.6.1 for the supercells and the alignment of the band edges, and our DFT code for the host's permittivities, gap in HSE06 and competing phases, with our own scripts for the search, the relaxations and the size correction", "known_error": "As it's run here, against 10 measured levels of interstitials (all in Si or Ge), this method was 0.08 eV off on average, or 7% of the gap (18% at worst), where guessing mid-gap is 27% off. Any that it didn't find in the gap (2) count as at its edge. That passed our mark. As it's run here, against 33 measured levels of 4d and 5d metals on a site (21 in Si or Ge), this method was 0.18 eV off on average, or 14% of the gap (35% at worst), and mostly too high, where guessing mid-gap is 26% off. Any that it didn't find in the gap (5) count as at its edge. That passed our mark. The tests of the method as it's run here weren't blind: the calculation, and our rules for which values count, were refined after results on those cases had been seen, though nothing was fitted to them. Formation energies were checked only for 8 interstitial 3d metals in Si, and were 0.43 eV (16%) from measured ones on average, and mostly too low.", "formation_energies": "They are VASP's, all lowered by 0.11 eV, which is our DFT code's difference from it on single points at a charge of +5, each with its own elements. That is because VASP's PAW files here are lighter."}, "values": {"host_band_gap_in_HSE06_eV": 3.1, "stable_charges": [5, 4], "further_charges_may_be_stable": true, "transition_levels": [{"charges": "+5/+4", "above_valence_band_eV": null, "below_conduction_band_eV": null}], "formation_energy_with_fermi_level_at_valence_band_top_eV": {"+5": -11.96, "+4": null}, "formation_energy_with_fermi_level_in_mid_gap_eV": -4.2, "growth_for_these_energies": {"favours_the_defect": "most", "chemical_potentials_from_elements_at_0_K_eV": {"Ta": -5.09}, "in_equilibrium_with": ["solid W₉O₂₆ (structure by analogy)", "solid Ta₁₂WO₃₃ (structure by analogy)"]}}, "bader_charges": {"method": "Bader's partition of r²SCAN's density in our DFT code, on VASP's structures and spins, in units of e. They are usually much smaller than formal charges.", "by_the_cell's_charge": {"+5": {"guest": 3.04, "nearest_neighbours": [{"element": "O", "count": 6, "mean_charge": -1.17, "in_the_perfect_crystal": -1.06}]}}}, "second_code": {"method": "Our DFT code repeated the stable states in r²SCAN as single points on VASP's structures and spins, with its own PAW files and its own energies of the elements. It then searched each for a lower electronic state, with the spin free and the atoms held. The structures, the band edges, any change in a larger supercell and any hydrogen-like estimate are taken from the first calculation, so those aren't checked.", "formation_energy_from_the_elements_in_mid_gap": {"VASP_eV": -9.17, "dft_eV": -9.28, "difference_as_percent": -1.2}, "search_by_charge": {"+5": "It found no state more than 0.05 eV lower."}}}, "HSE06": {"method": {"name": "HSE06 supercell at one k-point, with the atoms relaxed from where r²SCAN left them after a search in PBEsol, and corrected for its size, with r²SCAN's changes of energy in a larger supercell of 160 atoms", "program": "Our DFT code, after the semilocal runs in VASP 6.6.1, with our own scripts for the search, the relaxations and the size correction", "known_error": "As it's run here, against 9 measured levels of interstitials (all in Si or Ge), this method was 0.13 eV off on average, or 12% of the gap (28% at worst), where guessing mid-gap is 26% off. Any that it didn't find in the gap (2) count as at its edge. That missed our pass mark, since it lacked over a fifth of the levels. It gave no value for 1 more. As it's run here, against 33 measured levels of 4d and 5d metals on a site (21 in Si or Ge), this method was 0.12 eV off on average, or 10% of the gap (32% at worst), and mostly too high, where guessing mid-gap is 26% off. Any that it didn't find in the gap (6) count as at its edge. That passed our mark. The tests of the method as it's run here weren't blind: the calculation, and our rules for which values count, were refined after results on those cases had been seen, though nothing was fitted to them."}, "values": {"host_band_gap_eV": 3.17, "stable_charges": null, "transition_levels": [{"charges": "+5/+4", "above_valence_band_eV": null, "below_conduction_band_eV": null}, {"charges": "+4/+3", "above_valence_band_eV": null, "below_conduction_band_eV": null}, {"charges": "+3/+2", "above_valence_band_eV": null, "below_conduction_band_eV": null}, {"charges": "+2/+1", "above_valence_band_eV": null, "below_conduction_band_eV": null}, {"charges": "+1/0", "above_valence_band_eV": null, "below_conduction_band_eV": null}]}}, "DD-RSH-CAM": {"method": {"name": "DD-RSH-CAM supercell at one k-point, with the atoms relaxed from where r²SCAN left them after a search in PBEsol, and corrected for its size, with r²SCAN's changes of energy in a larger supercell of 160 atoms", "program": "Our DFT code, after the semilocal runs in VASP 6.6.1, with our own scripts for the search, the relaxations and the size correction", "known_error": "As it's run here, against 9 measured levels of interstitials (all in Si or Ge), this method was 0.23 eV off on average, or 20% of the gap (54% at worst), and mostly too high, where guessing mid-gap is 26% off. Any that it didn't find in the gap (2) count as at its edge. That missed our pass mark, since it lacked over a fifth of the levels. It gave no value for 1 more. As it's run here, against 31 measured levels of 4d and 5d metals on a site (21 in Si or Ge), this method was 0.17 eV off on average, or 13% of the gap (32% at worst), and mostly too high, where guessing mid-gap is 25% off. Any that it didn't find in the gap (6) count as at its edge. That passed our mark. It gave no value for 2 more. The tests of the method as it's run here weren't blind: the calculation, and our rules for which values count, were refined after results on those cases had been seen, though nothing was fitted to them."}, "values": {"host_band_gap_eV": 3.86, "stable_charges": null, "transition_levels": [{"charges": "+5/+4", "above_valence_band_eV": null, "below_conduction_band_eV": null}, {"charges": "+4/+3", "above_valence_band_eV": null, "below_conduction_band_eV": null}, {"charges": "+3/+2", "above_valence_band_eV": null, "below_conduction_band_eV": null}, {"charges": "+2/+1", "above_valence_band_eV": null, "below_conduction_band_eV": null}, {"charges": "+1/0", "above_valence_band_eV": null, "below_conduction_band_eV": null}]}}}, "agreement": "This defect has settled charges or levels only in r²SCAN, so no other functional confirms them.", "formation_energy_from_the_elements_in_mid_gap": {"about": "The guest comes from its element at 0 K, and any atom that it replaces returns to its own, so no compound limits their chemical potentials. The Fermi level is in the middle of HSE06's gap, and each method has its own lowest charge there. The elements have r²SCAN's structures and magnetic orders in each method, but for weak moments and moves worth under 0.05 eV, and any change that r²SCAN found in a larger supercell is added in each. Unless it's noted otherwise, the r²SCAN and rev-vdW-DF2 values are VASP's, shifted by our DFT code's difference from it on single points in r²SCAN. The HSE06 value comes from the same code and supercells as its levels, with no dispersion forces. The rev-vdW-DF2 value comes from single points in VASP on r²SCAN's structures and spins, at each charge within 0.5 eV of the lowest in r²SCAN. HSE06's and rev-vdW-DF2's formation energies haven't been checked against measurements. HSE06's value rests on elemental Ta, and a hybrid is poorly suited to a metal with partly filled d bands.", "r²SCAN": {"program": "VASP, shifted towards our DFT code", "charge": 5, "energy_eV": -9.28}, "HSE06": {"program": "our DFT code", "charge": 5, "energy_eV": -8.96, "by_charge_with_fermi_level_at_valence_band_top_eV": {"+5": -16.88}}, "rev-vdW-DF2": {"program": "VASP, shifted towards our DFT code", "charge": 5, "energy_eV": -9.05}, "agreement": {"on_the_sign": "they agree", "spread_eV": 0.32, "spread_as_percent_of_the_mean_size": 4}}, "explaining_quantities": {"about": "These are for the first supercell, and the charges that came out stable, except those whose energy is only an estimate. Each functional relaxes from the last one's structure, and stops once it's predicted to gain under 8 meV more (16 in r²SCAN, after its first step), so distances may be a few hundredths of an Å off its own minimum, or still the last one's. One k-point can split bonds that should be equal, by as much as 6% for a soft centre in a narrow gap, and so a splitting of that size doesn't show a real distortion. A guest's move off its site may be false too. Orbitals are Kohn–Sham ones at the supercell's one k-point, which misses the band edges, and count from that functional's own valence-band top with no correction for the cell's charge, so they aren't transition levels. The nearest atoms needn't all be bonded.", "host_band_edges_on_r²SCAN's_structure_with_the_mean_potentials_aligned": {"r²SCAN": {"valence_band_top_eV": 0.0, "conduction_band_bottom_eV": 2.1}, "HSE06": {"valence_band_top_eV": -0.67, "conduction_band_bottom_eV": 2.43}}, "host_static_permittivity_in_r²SCAN_principal_values": [10.3, 37.6, 60.6], "r²SCAN": {"moments_and_shares": "within VASP's atomic spheres", "by_charge": {"+5": {"nearest_atoms_Å": {"O": [1.95, 1.97, 1.98, 2.05, 2.09, 2.1]}, "largest_move_of_a_host_atom_Å": 0.46, "the_cell's_moment_μB": 0, "highest_filled_orbital": {"eV": 0.01, "percent_on_the_guest": 0}, "lowest_empty_orbital": {"eV": 2.27, "percent_on_the_guest": 0}}}}, "HSE06": {"moments_and_shares": "Hirshfeld's and Voronoi's, in our DFT code", "by_charge": {"+5": {"is_settled": false, "nearest_atoms_Å": {"O": [1.95, 1.98, 1.99, 2.03, 2.07, 2.08]}, "largest_move_of_a_host_atom_Å": 0.53, "the_cell's_moment_μB": 0, "highest_filled_orbital": {"eV": 0.03, "percent_on_the_guest": 0}, "lowest_empty_orbital": {"eV": 3.32, "percent_on_the_guest": 0}}}}, "DD-RSH-CAM": {"moments_and_shares": "Hirshfeld's and Voronoi's, in our DFT code", "by_charge": {"+5": {"is_settled": false, "nearest_atoms_Å": {"O": [1.94, 1.96, 1.99, 2.02, 2.06, 2.08]}, "largest_move_of_a_host_atom_Å": 0.61, "the_cell's_moment_μB": 0, "highest_filled_orbital": {"eV": -0.02, "percent_on_the_guest": 0}, "lowest_empty_orbital": {"eV": 4.05, "percent_on_the_guest": 0}}}}}, "structure": {"host": {"relaxed_in": "r²SCAN", "relaxed_by": "our DFT code", "cell": {"a": 5.285, "b": 5.195, "c": 7.74, "beta": 91.36}, "sites": [["W", "4e", 0.2458, 0.2352, 0.2141], ["O", "4e", 0.0393, 0.5369, 0.2825], ["O", "4e", 0.2482, 0.1853, 0.494], ["O", "4e", 0.469, 0.5314, 0.7175]], "starting_structure": "a calculated one from the Materials Project"}, "defect_in_r²SCAN": {"supercell_vectors_Å": [[0.0, -10.39, 0.0], [10.571, 0.0, 0.012], [5.093, -5.195, 7.743]], "the_16_nearest_atoms_from_the_guest_by_charge_Å": {"+5": [["O", 0.48, 1.87, -0.23], ["O", 1.41, -0.88, 1.05], ["O", -0.42, -0.92, -1.71], ["O", -1.03, -1.36, 1.14], ["O", -2.01, 0.43, -0.37], ["O", -0.66, 0.99, 1.73], ["W", -2.35, 0.03, 1.93], ["O", 0.54, -3.0, -0.33], ["W", 0.44, -2.77, 1.41], ["O", 1.98, 1.55, 1.91], ["O", -0.98, 1.51, -2.62], ["W", -2.33, 0.07, -2.18], ["O", 2.05, -1.42, -2.0], ["O", 3.17, 0.42, -0.34], ["W", 0.37, 2.81, 1.53], ["O", 1.72, 1.2, -2.57]]}}}, "notes": {"on all the methods": ["Charges from +5 to +1 were calculated, in a supercell of 64 atoms whose images lie 10.4 Å apart. There, at one mean-value k-point, away from Γ, VASP relaxed 33 defect structures with PBEsol, and then, with r²SCAN, the best at each charge that the defect held. A relaxation stops, often at its first step in the second functional, once it is predicted to gain under 4 meV more in the first or 8 meV in the second (16 after its first step), and that gain is counted. One that runs out of steps may have up to 50 meV left. The size correction (after Kumagai and Oba) uses a static permittivity of 10 to 61 by axis. Of the structures in PBEsol, 12 began from random places, at a charge of +5. Where PBEsol left other forms near the best there, the lowest few were relaxed in r²SCAN too. That stage found no clearly lower state that is counted. Since the first supercell's size can decide between close structures, three more of them, at a charge of +5, were relaxed in r²SCAN in a larger one too. For the charge +5 such a structure lies 0.28 eV (9% of HSE06's gap) below the earlier choice there, and about level with it in the first supercell. It takes that one's place in both cells. A structure that was replaced didn't go on to the hybrids, in which it could be the lower.", "Only its likeliest places and some random ones were calculated, so a lower one may have been missed.", "A guest that takes a host atom's site, and leaves that atom between the others, can count as this defect too, but the search often misses such forms. The values aren't compared with those of the two as separate defects, which may cost less.", "Only the nearest neighbours are listed, so longer bonds may be left out.", "Every value leaves out spin–orbit coupling, which in r²SCAN narrows the host's gap by 0.05 eV (2%). It is strong in the 5d shell of Ta, so any level or spin that involves that shell is less sure.", "The host was relaxed with its symmetry kept. On a coarser k-mesh that both codes took, VASP's gap with the supercell's PAW files differs from our DFT code's in HSE06 by −0.182 eV (−5.9%), and in DD-RSH-CAM by −0.275 eV (−7.0%). The conduction-band bottom is set by our DFT code's gap, so depths below it from VASP's cells would change by as much against VASP's own.", "DD-RSH-CAM's share of exact exchange comes from the electronic permittivity in r²SCAN, and wasn't made self-consistent. Fitted to the screening in the random-phase approximation on r²SCAN's bands, its inverse range is 1.33 Å⁻¹.", "The search can still miss a lower structure. In 91 settled defects of a random sample, twelve further random starting structures at each charge that they held lowered the least energy at some Fermi level by over 0.1 eV in 11, in r²SCAN's first supercell. The median of those falls was 0.4 eV (17% of the gap), and the largest 1.9 eV. Counting unstable charges too, 27 of 424 states fell by over 0.1 eV. This record's values include no such further random structures.", "To scale any error here, 0.1 eV is 3.2% of this crystal's gap in HSE06. The tests and other runs of ours that the methods' notes cite mostly used earlier builds of the programs."], "on r²SCAN": ["Aligned by the mean electrostatic potential, HSE06's valence-band top lies 0.67 eV below r²SCAN's, and its conduction-band bottom 0.33 eV above r²SCAN's, whose gap is 2.10 eV with the supercell's settings. Unless it is said below, a deep level stays put while those edges move, so its depth changes by that edge's shift.", "With r²SCAN, VASP also relaxed the states that are stable or nearly so in a larger supercell, of 160 atoms whose images lie 13.9 Å apart, and corrected them likewise. That changed their energies by +0.40 eV at +5. The results include those changes, while the structures are the first cell's. Any other charge takes the change of the nearest one that was repeated, or of that one's earlier structure where the larger cell chose another. Counting from the valence-band top, and with the structures that the larger cell chose, the first cell alone gave (+5/+4) not settled; (+4/+3) not settled; (+3/+2) not settled; (+2/+1) not settled; (+1/0) not settled. A still larger cell might move the formation energy by up to as much again, either way.", "The level (+5/+4) isn't settled: at a charge of +4, no state was found that holds its electron, but with a calculated band mass of 0.77 free-electron masses that would be bound too tightly for a hydrogen-like model. It isn't known whether the defect can turn negative.", "At a charge of +5, it has 6 O at 1.95 to 2.10 Å.", "From its element at 0 K, whatever else that would form, it costs 5.09 eV less.", "Where Ta has a partly filled d or f shell, its levels are less sure, since r²SCAN misplaces such a shell. At a charge of +5 the correction for the cell's size is 1.5 eV. It takes the charge as a point, and hasn't been tested here at so high a charge, so what rests on that state is less sure than usual.", "These further numbers aren't settled. With a calculated band mass of 0.77 free-electron masses, a hydrogen-like model would bind the electron at a charge of +4 by roughly 0.32 eV, though it doesn't hold for so tight an orbit.", "Whether a charge more negative than +4 is stable isn't known, since that turns on an energy that this method can't give.", "These numbers aren't settled, and are only for information. With the Fermi level at the valence-band top, the formation energy came out at −9.10 eV or less at a charge of +4, −6.20 eV or less at +3, −3.20 eV or less at +2, −0.15 eV or less at +1 and 2.94 eV or less at 0. A bound isn't a run's energy, but that of the next charge with a weakly bound carrier added.", "O₂ is taken as no richer than at 1000 K and 1 bar, and all else is at 0 K. With the Fermi level less than 2.39 eV above the valence-band top its energy is below zero, so it would form until it had pushed the Fermi level back.", "The size correction reaches 1.5 eV in the first supercell, so the energy at a charge of +5 is less sure. In such a compound of W, HSE06's gap may be too wide as well as too narrow, and the levels' depths err with it. The edges' error also passes into the formation energies of charged states, and of those with a shallow or localised carrier.", "The chemical potentials rest on energies at 0 K in r²SCAN, by our DFT code, of the elements, the host and any competing phases, each relaxed within its symmetry and searched for lower magnetic states in small cells. Those phases were picked from lists of known and predicted crystals by earlier calculations and learned potentials' estimates, so one may have been missed. Unmeasured cells that seem to be only the host with a little of the guest weren't counted.", "The potentials depend on a compound of which our lists have no measured structure. If it isn't really so stable, the defect would usually cost less."], "on HSE06": ["Our DFT code then relaxed the perfect cell and two of the defect's structures in HSE06, on the same lattice. The perfect cell's atoms moved by up to 0.07 Å, which gained 0.30 eV, and the defect's structures were given the same moves beforehand. The valence-band top and the gap of 3.17 eV are HSE06's by our DFT code for the crystal's own cell, whose atoms were relaxed likewise, but on a k-mesh and with its symmetry kept. That widened the gap by 0.06 eV.", "At each structure's end our DFT code searched for a lower electronic state, with the net spin free. The atoms were held in that search, so it can miss a state that is lower only once they have moved. For the states that count it found none more than 0.03 eV lower.", "With r²SCAN, VASP also relaxed the states that are stable or nearly so in a larger supercell, of 160 atoms whose images lie 13.9 Å apart, and corrected them likewise. That changed their energies by +0.40 eV at +5. HSE06 wasn't run in that cell, and its energies at those charges are given the same changes. Any other charge takes the change of the nearest one that was repeated, or of that one's earlier structure where the larger cell chose another.", "As the Fermi level rises through the gap, the defect's charge seems to go from +5 to +4, then +3, then +2, then +1, then 0. (+5/+4) isn't settled: at a charge of +4, no state was found that holds its electron, but with a calculated band mass of 0.77 free-electron masses that would be bound too tightly for a hydrogen-like model. (+4/+3) isn't settled: at a charge of +4, no state was found that holds its electron, but with a calculated band mass of 0.77 free-electron masses that would be bound too tightly for a hydrogen-like model. (+3/+2) isn't settled: at a charge of +3, a further electron may well be held like the one before it, but this method can't show by how much. (+2/+1) isn't settled: at a charge of +2, a further electron may well be held like the one before it, but this method can't show by how much. (+1/0) isn't settled: at a charge of +1, a further electron may well be held like the one before it, but this method can't show by how much. It isn't known whether the defect can turn negative.", "Counting from the valence-band top, the study from r²SCAN's energies, in HSE06's gap of 3.10 eV on r²SCAN's structure, has (+5/+4) not settled; (+4/+3) not settled; (+3/+2) not settled; (+2/+1) not settled; (+1/0) not settled. Not all of that study's levels are settled.", "At a charge of +5, it has 6 O at 1.95 to 2.08 Å.", "The defect's own relaxation in HSE06 gained 0.15 eV at +5 and 0.33 eV at +4.", "Where Ta has a partly filled d or f shell, its levels are less sure, since its starting structures and spins come from semilocal functionals, and a hybrid too can misplace such a shell. At a charge of +5 the correction for the cell's size is 0.4 eV. It takes the charge as a point, and hasn't been tested here at so high a charge, so what rests on that state is less sure than usual.", "These further numbers aren't settled. By HSE06's own states, at +5 and +4, (+5/+4) lies 0.20 eV inside the conduction band. The energy of so spread an electron depends on the cell. At its one k-point, the perfect crystal's lowest empty level lies 0.39 eV above the conduction-band bottom, and the electron gains up to 0.15 eV by exchange with itself.", "In such a compound of W, HSE06's gap may be too wide as well as too narrow, and the levels' depths err with it."], "on DD-RSH-CAM": ["Our DFT code then relaxed the perfect cell and two of the defect's structures in DD-RSH-CAM, on the same lattice. The perfect cell's atoms moved by up to 0.16 Å, which gained 1.24 eV, and the defect's structures were given the same moves beforehand. The valence-band top and the gap of 3.86 eV are DD-RSH-CAM's by our DFT code for the crystal's own cell, whose atoms were relaxed likewise, but on a k-mesh and with its symmetry kept. That narrowed the gap by 0.04 eV. DD-RSH-CAM's share of exact exchange falls from 100% at short range to 19% at long range, which is the inverse of the crystal's electronic permittivity, and is half way between at 0.4 Å. Where a band edge is made of d levels whose shell isn't full, DD-RSH-CAM's gap can be far too wide: by 1 to 3 eV in the monoxides from MnO to NiO (Liu et al., 2020, J. Phys.: Condens. Matter 32, 015502). In our tests it is 0.7 eV too wide in TiO₂, whose shell is empty, and in LiCoO₂, whose cobalt has no moment, it is 6.5 eV where HSE06 gives 4.2.", "At each structure's end our DFT code searched for a lower electronic state, with the net spin free. The atoms were held in that search, so it can miss a state that is lower only once they have moved. For the states that count it found none more than 0.03 eV lower.", "With r²SCAN, VASP also relaxed the states that are stable or nearly so in a larger supercell, of 160 atoms whose images lie 13.9 Å apart, and corrected them likewise. That changed their energies by +0.40 eV at +5. DD-RSH-CAM wasn't run in that cell, and its energies at those charges are given the same changes. Any other charge takes the change of the nearest one that was repeated, or of that one's earlier structure where the larger cell chose another.", "As the Fermi level rises through the gap, the defect's charge seems to go from +5 to +4, then +3, then +2, then +1, then 0. (+5/+4) isn't settled: at a charge of +4, no state was found that holds its electron, but with a calculated band mass of 0.77 free-electron masses that would be bound too tightly for a hydrogen-like model. (+4/+3) isn't settled: at a charge of +4, no state was found that holds its electron, but with a calculated band mass of 0.77 free-electron masses that would be bound too tightly for a hydrogen-like model. (+3/+2) isn't settled: at a charge of +3, a further electron may well be held like the one before it, but this method can't show by how much. (+2/+1) isn't settled: at a charge of +2, a further electron may well be held like the one before it, but this method can't show by how much. (+1/0) isn't settled: at a charge of +1, a further electron may well be held like the one before it, but this method can't show by how much. It isn't known whether the defect can turn negative.", "Counting from the valence-band top, the study from r²SCAN's energies, in HSE06's gap of 3.1 eV, has (+5/+4) not settled; (+4/+3) not settled; (+3/+2) not settled; (+2/+1) not settled; (+1/0) not settled. Not all of that study's levels are settled.", "At a charge of +5, it has 6 O at 1.94 to 2.08 Å.", "The defect's own relaxation in DD-RSH-CAM gained 0.64 eV at +5 and 0.73 eV at +4.", "Where Ta has a partly filled d or f shell, its levels are less sure, since its starting structures and spins come from semilocal functionals, and a hybrid too can misplace such a shell. At a charge of +5 the correction for the cell's size is 0.3 eV. It takes the charge as a point, and hasn't been tested here at so high a charge, so what rests on that state is less sure than usual.", "These further numbers aren't settled. By DD-RSH-CAM's own states, at +5 and +4, (+5/+4) lies 0.07 eV inside the conduction band."]}, "run_times": ["HSE06 single point, with a search for lower states, in our DFT code (64 atoms): 390 s on 8 vCPUs (AMD EPYC).", "HSE06 relaxation, with a search for lower states, in our DFT code, 3 runs (64 to 65 atoms): 168 to 1,639 s each on 8 vCPUs (AMD EPYC).", "HSE06 band edges of the host in our DFT code (16 atoms): 20 s on 16 vCPUs (AMD EPYC).", "HSE06 relaxation of the host's own cell in our DFT code (16 atoms): 77 s on 8 vCPUs (AMD EPYC).", "HSE06 band edges of the host in our DFT code (16 atoms): 58 s on 8 vCPUs (Intel Xeon).", "DD-RSH-CAM single point, with a search for lower states, in our DFT code (64 atoms): 540 s on 8 vCPUs (AMD EPYC).", "DD-RSH-CAM relaxation, with a search for lower states, in our DFT code, 3 runs (64 to 65 atoms): 377 to 2,371 s each on 8 vCPUs (AMD EPYC).", "DD-RSH-CAM band edges of the host in our DFT code (16 atoms): 30 s on 16 vCPUs (AMD EPYC).", "DD-RSH-CAM relaxation of the host's own cell in our DFT code (16 atoms): 395 s on 8 vCPUs (Intel Xeon).", "DD-RSH-CAM band edges of the host in our DFT code (16 atoms): 154 s on 8 vCPUs (Intel Xeon).", "HSE06 single point of a reference in our DFT code (1 atoms): 27 s on 8 vCPUs (AMD EPYC).", "r²SCAN single point, with a search for lower states, in our DFT code, 2 runs (64 to 65 atoms): 47 to 73 s each on 8 vCPUs (Intel Xeon).", "r²SCAN single point of a reference in our DFT code (1 atoms): 4 s on 8 vCPUs (AMD EPYC)."]}